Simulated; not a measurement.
{"formula": "Mo3Te4Se2", "space_group": "P-6m2", "property": "piezoelectric response", "method": {"name": "r²SCAN+rVV10, from the Berry phases and stresses of strained cells, the Born charges and the vibrations at Γ, at 0 K, with the response to a field in r²SCAN", "program": "dft", "known_error": "In our tests of r²SCAN on three crystals like wurtzite, d₃₃ was 2 to 20% from the measured one, and a soft crystal's coefficients, or those whose electrons' and atoms' parts largely cancel, can be much further off."}, "notes": ["The coefficients are the independent ones of one domain, in Voigt's notation, with x along a and y in the plane of a and b. e is for a held strain, and d for a free crystal. Both change sign in the inverted crystal.", "The values leave out spin–orbit coupling.", "The remaining notes are on the crystal's structure and ground state.", "With spin–orbit coupling a gap in r²SCAN+rVV10 is usually too narrow, so it needn't be nearer the real one than the gap without."], "caution": "Some of these results are doubtful; see the notes after them.", "values": {"largest_longitudinal_e_C_per_m2": null, "largest_longitudinal_d_pC_per_N": null, "largest_shear_d_pC_per_N": null, "size_of_hydrostatic_d_pC_per_N": null, "largest_longitudinal_g_mV_m_per_N": null, "largest_thickness_coupling_k2_percent": null, "largest_shear_thickness_coupling_k2_percent": null, "largest_clamped_film_e31f_C_per_m2": null, "largest_harvesting_figure_GPa": null, "e_C_per_m2": null, "d_pC_per_N": null}, "structure": {"cell": {"a": 3.457, "c": 21.454}, "sites": [["Mo", "1a", 0, 0, 0], ["Mo", "2h", "1/3", "2/3", 0.3162], ["Te", "2g", 0, 0, 0.2311], ["Te", "2g", 0, 0, 0.4014], ["Se", "2h", "1/3", "2/3", 0.0751]], "relaxed_in": "r²SCAN+rVV10", "starting_structure": "a calculated one from the Alexandria database"}, "ground_state": {"method": "r²SCAN+rVV10", "program": "dft", "energy_above_hull_meV_per_atom": 39, "magnetic_order": "none"}, "notes_on_the_results": {"notes": ["No reliable coefficients were found. With the atoms free, the lowest eigenvalue of the elastic constants, which counts a shear's constant twice, is −198.4 GPa, and still −13.0 GPa with the vibrations and strains stiffened by their likely error, so in this method the structure is mechanically unstable. The lowest eigenvalue belongs to the strain ε₄, with x along a and y in the plane of a and b. What the strained cells gave in r²SCAN+rVV10 follows. Those numbers are for a cell that is held in this shape, and don't count as results. Elastic constants, with the atoms free and no field: C₁₁ = 142, C₁₂ = 33.3, C₁₃ = 8.7, C₃₃ = 40.3 and C₄₄ = −99.2 GPa. Piezoelectric stress coefficient, with x along a and y in the plane of a and b: e₂₂ = 0.25 C/m².", "The lowest vibration at Γ, at 5 cm⁻¹, is too near zero to tell whether the crystal would distort.", "The remaining notes are on the crystal's structure and ground state.", "In r²SCAN+rVV10, a gap as narrow as this crystal's is often half the real one, or less."]}, "run_times": {"this_property": ["r²SCAN+rVV10 finite-difference Γ-point phonons with their ground state (9 atoms, 242 k-points): 3.9 min on 16 vCPUs (Intel Xeon).", "r²SCAN DFPT permittivity and Born charges with their ground state (9 atoms, 242 k-points, 1,600-point k-mesh for the field's response in a reduced basis): 7.2 min on 16 vCPUs (Intel Xeon).", "r²SCAN+rVV10 single point with Berry-phase polarisation, 3 runs (9 atoms, 507 k-points): 1.9 to 5.6 min each on 4 vCPUs (Intel Xeon), summing to 10 min.", "r²SCAN+rVV10 single point with Berry-phase polarisation, 2 runs (9 atoms, 507 k-points): 1.9 to 2.1 min each on 16 vCPUs (Intel Xeon).", "Together these used 4.7 vCPU-hours."]}}